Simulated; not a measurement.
{"formula": "KI", "space_group": "Fm-3m", "property": "relaxed structure and ground state", "method": {"name": "PBE", "program": "VASP 6.6.1", "in_general": "The crystal is relaxed with density functional theory in VASP, a plane-wave PAW code, using PBE, a GGA functional, with spin. DFT starts from a learned potential's guess (PET-MAD or PET-OMat) where that lies near the starting structure, and from the starting structure too where the guess goes far. A few collinear magnetic orders are tried wherever a moment survives, and the relaxation keeps the starting symmetry unless such an order lowers it. All this is at 0 K, for perfectly ordered crystals, without zero-point energy, spin–orbit coupling, a Hubbard U or long-range dispersion forces. VASP gives the energies, forces and stresses, and our own optimiser moves the atoms and the cell, with the stress corrected for the finite cutoff.", "caveats": ["Spin–orbit coupling, which is left out, may narrow this gap. In our tests on 207 iodides, pooled over methods from PBE and r²SCAN to hybrids and G₀W₀, it took 0.2 eV off the gap in the median, and up to 0.5."]}, "values": {"volume_Å3_per_atom": 46.27, "density_g_per_cm3": 2.98, "formation_energy_eV_per_atom": -1.5, "band_gap_eV": 3.85, "least_direct_gap_eV": 3.85, "magnetic_order": "none"}, "structure": {"cell": {"a": 7.18}, "sites": [["K", "4a", 0, 0, 0], ["I", "4b", 0.5, 0.5, 0.5]], "relaxed_in": "PBE", "starting_structure": "a measured one from the Crystallography Open Database", "before_relaxation": {"space_group": "Fm-3m", "cell": {"a": 7.049}, "sites": [["K", "4a", 0, 0, 0], ["I", "4b", 0.5, 0.5, 0.5]]}}, "measured": ["Measured at an unlisted temperature: a = 7.066 Å (Wyckoff, Crystal Structures, volume 1, 1963; COD 9008654). The relaxed volume is 4.9% larger.", "The calculation began from the structure of COD 9009735 (the Crystallography Open Database).", "That cell is probably in kX units, and so 0.2% too short, which makes its volume 0.6% too small."], "notes_on_the_results": {"notes": ["Relaxed KI: space group Fm-3m, 2 atoms in the primitive cell, 46.27 Å³ per atom, 2.98 g/cm³", "Neighbours: K has 6 I at 3.59 Å [KI₆ octahedron]. I has 6 K at 3.59 Å.", "Formation energy: −1.500 eV per atom, from bcc K (space group Im-3m) and solid I₂ (space group Cmce).", "Magnetism: no moments survive from a start with parallel spins.", "Band gap (PBE): 3.85 eV, direct, at Γ. Spin–orbit coupling, which is left out, may narrow this gap. In our tests on 207 iodides, pooled over methods from PBE and r²SCAN to hybrids and G₀W₀, it took 0.2 eV off the gap in the median, and up to 0.5."]}, "run_times": {"this_calculation": ["VASP, PBE single point (2 atoms, 4×4×4 k-mesh, spin-polarised, light settings): 7 s on 16 vCPUs (AMD EPYC).", "The learned potential PET-OMat, finite-difference Hessian to precondition DFT's relaxation, 2 runs (2 atoms): 10 to 11 s each on 4 vCPUs (AMD EPYC).", "VASP, PBE relaxation, 2 runs (2 atoms): 14 s (6×6×6 k-mesh, 3 steps) and 17 s (4×4×4 k-mesh, 4 steps) on 16 vCPUs (AMD EPYC).", "VASP, PBE single point with band energies (2 atoms, 5×5×5 k-mesh, bands at 31 k-points): 13 s on 16 vCPUs (AMD EPYC).", "Together these used 15 vCPU-minutes."]}}